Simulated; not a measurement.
{"formula": "LuWO4", "space_group": "P2/c", "property": "refractive index and optical absorption", "method": {"name": "r²SCAN+U by independent particles, moved to HSE06's gap, without excitons, local fields, phonons or spin–orbit coupling", "program": "dft", "known_error": "We have no test on magnets, and in our tests on 54 other crystals with direct gaps over 1.2 eV, it missed the refractive index measured below the gap by 3% on average."}, "notes": ["Those differ slightly, which adds to the error of any difference between the runs, and can by itself fail a check.", "In a magnet one shift for all transitions is crude, and those within an ion's own shell, which colour many such crystals, are missing. If p, d or f levels of W form a band edge, spin–orbit coupling mixes them, which can brighten a weak or forbidden transition, though not one that parity forbids, and can shrink the spread between polarisations.", "Spin–orbit coupling, which is left out, may change the gap and this spectrum.", "r²SCAN puts lutetium's filled 4f level too high, so it may form the valence top here or mix into it, where a real crystal's doesn't.", "The onsets share the error of HSE06's gap. In our one test on a magnet of a 4d or 5d metal HSE06's gap was about 2 eV wider than the measured one, and in 44 magnetic insulators of 3d metals it missed by 0.7 eV on average.", "Coordinates of k are in the reciprocal axes of the conventional cell.", "The remaining notes are on the crystal's structure and ground state.", "The gap in r²SCAN+U may be too narrow, but a U on Mo or W can also open a gap in a crystal that is really a metal.", "The magnetic orders were compared without spin–orbit coupling, which is strong on W, and can change which is lowest.", "r²SCAN+U can choose the wrong magnetic order, or give one to a crystal that really has none.", "A U can give moments to a compound with one d electron that really has none, as it does the metal SrVO₃, and VO₂, whose ions really pair."], "caution": "Some of these results are doubtful; see the notes after them.", "structure": {"cell": {"a": 5.07, "b": 5.38, "c": 5.214, "beta": 96.29}, "sites": [["Lu", "2e", 0, 0.2348, 0.25], ["W", "2f", 0.5, 0.6978, 0.25], ["O", "4g", 0.2422, 0.0838, 0.6012], ["O", "4g", 0.2625, 0.4353, 0.9851]], "relaxed_in": "r²SCAN+U (U = 3 eV on W)", "starting_structure": "a calculated one from the Materials Project"}, "values": {"refractive_index_at_long_wavelengths": 2.24, "electronic_permittivity": 5.0, "refractive_index_at_589_nm": 2.31, "refractive_index_at_589_nm_by_polarisation": {"at 12° from c": 2.26, "along b": 2.27, "at 18° from a": 2.39}, "birefringence_at_long_wavelengths": 0.139, "birefringence_at_589_nm": 0.131, "abbe_number": null, "onset_of_direct_absorption_at_1_per_μm_eV": 1.92, "onset_above_band_gap_eV": 0.38, "onset_of_direct_absorption_at_10_per_μm_eV": 4.44, "direct_absorption_at_589_nm_per_μm": 1.6, "efficiency_of_an_ideal_solar_cell_0.5_μm_thick_by_direct_absorption_percent": 16.6}, "ground_state": {"method": "r²SCAN+U", "program": "dft", "energy_above_hull_meV_per_atom": 9, "magnetic_order": "antiferromagnetic"}, "notes_on_the_results": {"notes": ["Every transition is moved up by 0.06 eV, which makes the least direct gap 1.65 eV, as in HSE06. The band gap in HSE06 is 1.54 eV, and without phonons nothing is absorbed between the two.", "The transition across r²SCAN+U's least direct gap, at the zone-boundary point k = (0, 0.5, 0.5), is weak: its Kane energy 2|p|²/m is 0.02 eV, as a mean over polarisations. No transition at that point up to 3.0 eV higher has a mean Kane energy of 1 eV.", "Some polarisation reaches 1 per μm at 1.79 eV, but from 2.46 to 2.62 eV none does, and only at 3.13 eV do they all. The first polarisation lies at 45° from c and the last at 23° from a, 28° apart. In between, the strongest absorption falls back to 0.77 per μm, at 2.54 eV.", "Up to 9 eV, the mean ε₂, smoothed, has peaks of 0.31 at 2.1 eV, 0.63 at 3.4 eV and 4.3 at 6.0 eV.", "Light of 589 nm lies above the direct gap, so the index there is the real part of a complex one, which we haven't tested and which can change fast with the wavelength. The mean index rises by 0.0006 from 656 to 486 nm, for an Abbe number of 2283.4, which doesn't count, since the crystal absorbs at or near those wavelengths.", "Sunlight (AM1.5G) offers 27.6 mA/cm² above the band gap of 1.54 eV, of which a film 500 nm thick on a mirror, with no reflection at its front, absorbs 14.7 by direct transitions. With only the radiative loss of a perfect absorber with that gap, a film's efficiency would be 16.6%.", "A weaker band lies below the main absorption, and the onset at 1 per μm may be either's.", "HSE06 can hold up moments and open a false gap in a compound of a 4d or 5d metal that is really a metal, as many ruthenates and molybdates are.", "The remaining notes are on the crystal's structure and ground state.", "Learned potentials relaxed some other structures of this formula and put them higher, and DFT didn't calculate them, so one may still be lower.", "A U works against bonds between atoms of Mo or W, and favours moments in their place: in our tests with r²SCAN, it removed the pairs of MoO₂'s measured structure, and took the real La₂Mo₂O₇ from 9 to 67 meV per atom above the hull. Here such atoms have moments and lie near enough to bond, so those moments, the structure and any gap may be false, and the crystal may seem more stable than it is."]}, "run_times": {"this_property": ["HSE06 single point with band energies (12 atoms, 54 k-points, bands at 4 k-points, spin-polarised): 41 s on 16 vCPUs (AMD EPYC).", "PBEsol+U single point, 2 runs (12 atoms, 3×3×3 k-mesh, spin-polarised): 6 to 9 s each on 4 vCPUs.", "PBEsol+U search for the lowest filling of the orbitals (12 atoms, 3×3×3 k-mesh, spin-polarised, light settings): 36 s on 4 vCPUs (Intel Xeon 6975P-C).", "HSE06 single point with band energies (12 atoms, 54 k-points, bands at 4 k-points, spin-polarised): 2.0 min on 16 vCPUs (AMD EPYC).", "r²SCAN+U single point with independent-particle optics, 2 runs (12 atoms, 280 k-points, spin-polarised): 50 s (1 k-point for the optics, 37 empty bands) and 6.6 min (53 empty bands) on 16 vCPUs (AMD EPYC).", "Together these used 2.7 vCPU-hours."]}}